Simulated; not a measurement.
{"formula": "Li3NpSn2Se6", "space_group": "C2/m", "property": "band gap", "method": {"name": "HSE06, without phonons or spin–orbit coupling", "program": "dft", "known_error": "In our tests HSE06 gave no result for about one crystal in 500."}, "notes": ["The remaining notes are on the crystal's structure and ground state.", "A partly filled 5f shell has several states in r²SCAN, and a calculation can end in one that is up to 0.1 eV per atom above the lowest, with another gap and another ranking of the magnetic orders.", "The ground state's moments on neptunium are the spins alone, without the orbital moments that spin–orbit coupling brings. The real moments on neptunium, and their order, may be quite different, or they may vanish.", "r²SCAN puts the filled 5f levels of neptunium too high and the empty ones too low, which can close a gap.", "r²SCAN can give a metal moments that are too large, or that the real one lacks, and can choose the wrong order."], "values": {"band_gap_eV": null}, "structure": {"cell": {"a": 7.14, "b": 12.333, "c": 6.857, "beta": 110.48}, "sites": [["Li", "2a", 0, 0, 0], ["Li", "4g", 0, 0.3268, 0], ["Np", "2d", 0, 0.5, 0.5], ["Sn", "4h", 0, 0.1655, 0.5], ["Se", "4i", 0.2618, 0, 0.7533], ["Se", "8j", 0.2478, 0.3382, 0.756]], "relaxed_in": "r²SCAN", "starting_structure": "a calculated one from the Alexandria database"}, "ground_state": {"method": "r²SCAN", "program": "dft", "energy_above_hull_meV_per_atom": 49, "band_gap_eV": 0.0, "band_gap_with_spin_orbit_eV": 0.0, "magnetic_order": "antiferromagnetic"}, "notes_on_the_results": {"notes": ["HSE06 gave no result. The electrons did not reach self-consistency."]}, "run_times": {"this_property": ["HSE06 single point with band energies, with its SCF unconverged, 4 runs (24 atoms, 24 k-points, bands at 11 k-points, spin-polarised): 6.3 to 12 min each on 32 vCPUs (Intel Xeon), summing to 38 min.", "PBEsol+U single point, with its SCF unconverged (24 atoms, 4 k-points, spin-polarised): 2.0 min on 4 vCPUs (Intel Xeon).", "PBEsol+U single point, 3 runs (24 atoms, 4 k-points, spin-polarised): 28 s to 4.3 min each on 4 vCPUs (Intel Xeon), summing to 8.2 min.", "PBEsol+U search for the lowest filling of the orbitals (24 atoms, 4 k-points, spin-polarised, light settings): 4.8 min on 4 vCPUs (Intel Xeon).", "Together these used 21 vCPU-hours."]}}